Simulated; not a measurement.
{"formula": "SrMgI4", "space_group": "P2/m", "property": "relaxed structure and formation energy", "method": {"name": "r²SCAN+rVV10", "program": "our DFT code", "known_error": "On layered crystals in our tests, it missed measured formation enthalpies by 0.08 eV per atom and volumes by 1.9% on average. Its competing phases and elements may have used any of our builds. Put on one zero, their energies agreed within 0.13 meV per atom in nine of ten, but about one magnetic run in fifty ended in another state."}, "notes": ["A learned potential took the relaxation's first steps, and DFT finished it. No distortion of lower symmetry was looked for, except any that an order of spins or orbitals brings, so the crystal may be unstable against one.", "The values with spin–orbit coupling rest on a further run, with no atom moved. All the others leave it out. In our tests on six compounds, our DFT code and VASP differed by 0.01 eV per atom on average in the coupling's effect on the formation energy.", "The hull is built from a list of measured and predicted phases of these elements, in the same method. Most of those were relaxed by a learned potential and then loosely by DFT, which in a few left the potential's cell as it was.", "A label such as I1 counts that element's sites, in the structure's order.", "The formation energy is relative to fcc Sr (ferromagnetic in r²SCAN+rVV10, unlike the real metal; the moments lower that metal by about 8 meV per Sr atom), hcp Mg and solid I₂.", "Our list of phases has no other structure of this formula, so none was compared.", "The gap of a halide in r²SCAN+rVV10 is typically 25 to 35% too narrow, by our tests.", "With spin–orbit coupling a gap in r²SCAN+rVV10 is usually too narrow, so it needn't be nearer the real one than the gap without."], "structure": {"cell": {"a": 6.925, "b": 4.386, "c": 7.836, "beta": 88.97}, "sites": [["Sr", "1a", 0, 0, 0], ["Mg", "1f", 0, 0.5, 0.5], ["I", "2m", 0.2406, 0, 0.6407], ["I", "2n", 0.2608, 0.5, 0.1951]], "relaxed_in": "r²SCAN+rVV10", "before_relaxation": {"source": "a calculated one, made by putting other elements into a structure from the Materials Project or the Crystallography Open Database and relaxing it with the learned potential PET-OMat", "space_group": "P2/m", "cell": {"a": 7.521, "b": 4.451, "c": 7.995, "beta": 90.04}, "sites": [["Sr", "1a", 0, 0, 0], ["Mg", "1f", 0, 0.5, 0.5], ["I", "2m", 0.2218, 0, 0.644], ["I", "2n", 0.2373, 0.5, 0.2009]]}}, "values": {"formation_energy_eV_per_atom": -1.544, "energy_above_hull_meV_per_atom": 40, "cohesive_energy_eV_per_atom": 3.14, "band_gap_eV": 3.57, "gap_is_direct": true, "least_direct_gap_eV": 3.57, "density_g_per_cm3": 4.32, "volume_Å3_per_atom": 39.66, "magnetic_order": "none", "formation_energy_with_spin_orbit_eV_per_atom": -1.526, "band_gap_with_spin_orbit_eV": 3.29, "least_direct_gap_with_spin_orbit_eV": 3.29, "dimensions_of_bonding": 2, "is_polar": false, "nearest_neighbours_Å": {"Mg–I": 2.97, "Sr–I": 3.24}, "neighbours": {"Sr": "6 I (4 at 3.24 and 2 at 3.25 Å) [SrI₆ octahedron, angles 83 to 97°]", "Mg": "6 I (2 at 2.97 and 4 at 2.98 Å) [MgI₆ octahedron, angles 85 to 95°]", "I1": "2 Mg at 2.98 Å and 1 Sr at 3.25 Å", "I2": "1 Mg at 2.97 Å and 2 Sr at 3.24 Å"}, "lowest_mixture_of_other_formulas": [{"formula": "MgI2", "space_group": "P-3m1", "share_of_atoms": 0.5, "formation_energy_eV_per_atom": -1.223, "structure_is_from": "the Materials Project"}, {"formula": "SrI2", "space_group": "Pnma", "share_of_atoms": 0.5, "formation_energy_eV_per_atom": -1.944, "structure_is_from": "the Materials Project"}], "energy_above_that_mixture_meV_per_atom": 40}, "notes_on_the_results": {"notes": ["Through its 6 I, Sr shares edges with 2 Sr and 4 Mg. Through its 6 I, Mg shares edges with 4 Sr and 2 Mg.", "The strongest bonds, judged by their lengths, form layers, and the shortest contact between those is I–I at 4.18 Å.", "No moments survive from a start with parallel spins.", "The band gap is direct, at Γ."]}, "run_times": {"relaxation_and_ground_state": ["Our DFT code, r²SCAN+rVV10 single point, 2 runs (6 atoms): 4 s (24 k-points) and 9 s (48 k-points, spin-polarised) on 4 vCPUs.", "Our DFT code, r²SCAN+rVV10 relaxation, 2 runs (6 atoms): 10 s (48 k-points, 6 steps) and 18 s (168 k-points, 2 steps) on 4 vCPUs.", "Our DFT code, r²SCAN+rVV10 single point with band energies, 2 runs (6 atoms, 48 k-points): 6 s (bands at 11 k-points) and 14 s (bands at 94 k-points) on 4 vCPUs.", "Our DFT code, r²SCAN+rVV10+SOC single point with band energies, 2 runs (6 atoms, 24 k-points): 7 s (bands at 12 k-points) and 17 s (with a search for the band edges over many further k-points) on 4 vCPUs.", "Together these used 5.7 vCPU-minutes."]}}